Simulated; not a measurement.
{"formula": "CaPd5", "space_group": "P6/mmm", "property": "relaxed structure and formation energy", "method": {"name": "r²SCAN", "program": "dft", "known_error": "On alloys and other crystals with few anions or none in our tests, it missed measured formation enthalpies by 0.05 eV per atom and volumes by 1.5% on average. Its competing phases and elements may have used any of our builds. Put on one zero, their energies agreed within 0.13 meV per atom in nine of ten, but about one magnetic run in fifty ended in another state."}, "notes": ["The hull is built from a list of measured and predicted phases of these elements, in the same method. Most of those were relaxed by a learned potential and then loosely by DFT, which in a few left the potential's cell as it was.", "In our tests the cohesive energies of 22 transition metals missed by 0.4 eV per atom on average, and a compound carries its elements' errors in proportion.", "The states at the Fermi level are averaged over about 0.1 eV.", "A label such as Pd1 counts that element's sites, in the structure's order.", "The formation energy is relative to fcc Ca and fcc Pd (ferromagnetic in r²SCAN, unlike the real metal; the moments lower that metal by about 10 meV per Pd atom).", "The relaxed crystal is itself among the listed phases, one from the Materials Project."], "caution": "Some of these results are doubtful; see the notes after them.", "values": {"formation_energy_eV_per_atom": -0.373, "energy_above_hull_meV_per_atom": 8, "cohesive_energy_eV_per_atom": 4.14, "band_gap_eV": 0.0, "states_at_fermi_level_per_eV_per_atom": 0.89, "unenhanced_sommerfeld_coefficient_mJ_per_K2_per_mol_of_atoms": 2.09, "density_g_per_cm3": 8.85, "volume_Å3_per_atom": 17.9, "magnetic_order": "none", "dimensions_of_bonding": 3, "is_polar": false, "nearest_neighbours_Å": {"Pd–Pd": 2.65, "Ca–Pd": 3.06}, "neighbours": {"Ca": "18 Pd (6 at 3.06 and 12 at 3.45 Å)", "Pd1": "9 Pd (6 at 2.69 and 3 at 3.06 Å) and 3 Ca at 3.06 Å", "Pd2": "8 Pd (4 at 2.65 and 4 at 2.69 Å) and 4 Ca at 3.45 Å [distorted icosahedron]"}, "lowest_mixture_of_other_formulas": [{"formula": "CaPd3", "space_group": "R-3m", "share_of_atoms": 0.667, "formation_energy_eV_per_atom": -0.571, "structure_is_by_analogy": true}, {"formula": "Pd", "share_of_atoms": 0.333}], "energy_above_that_mixture_meV_per_atom": 8}, "measured": ["Measured: volume 16.15 Å³/atom (diffraction)."], "structure": {"cell": {"a": 5.298, "c": 4.417}, "sites": [["Ca", "1a", 0, 0, 0], ["Pd", "2c", "1/3", "2/3", 0], ["Pd", "3g", 0.5, 0, 0.5]], "relaxed_in": "r²SCAN", "before_relaxation": {"source": "a guess, made by putting other elements into another crystal's structure, and relaxing or resizing it with learned potentials", "space_group": "P-62m", "cell": {"a": 5.013, "c": 4.578}, "sites": [["Ca", "1a", 0, 0, 0], ["Pd", "2c", "1/3", "2/3", 0], ["Pd", "3g", 0.3715, 0, 0.5]]}}, "notes_on_the_results": {"notes": ["DFT reaches this structure both by itself and after a learned potential has taken the relaxation's first steps. No distortion of lower symmetry was looked for, except any that an order of spins or orbitals brings, so the crystal may be unstable against one.", "The crystal's relaxation began in space group P-62m with 6 atoms in the primitive cell, and ended within 0.03 Å of the higher symmetry of space group P6/mmm.", "Learned potentials relaxed some other structures of this formula and put them higher, and DFT didn't calculate them, so one may still be lower. The nearest is in space group P-62m, and is estimated to lie about 40 meV per atom higher.", "No lower state came from starting with parallel or opposed spins."]}, "run_times": {"relaxation_and_ground_state": ["The learned potential PET-MAD, first guess at the structure, which DFT may not use (6 atoms): 15 s on 4 vCPUs (AMD EPYC).", "r²SCAN single point, 12 runs: from 7 s (6 atoms, 392 k-points, light settings) to 37 s (12 atoms, 196 k-points, spin-polarised, light settings) on 4 vCPUs (Intel Xeon), summing to 4.2 min.", "r²SCAN relaxation, 2 runs (6 atoms): 22 s (441 k-points, 7 steps) and 35 s (162 k-points, 13 steps) on 4 vCPUs (Intel Xeon).", "r²SCAN single point with band energies (6 atoms, 576 k-points, bands at 182 k-points): 12 s on 4 vCPUs (Intel Xeon).", "Together these used 23 vCPU-minutes."]}}